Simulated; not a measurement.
{"formula": "Ca2Rh3Sn5", "space_group": "Cmc2_1", "property": "Bader charges", "method": {"name": "r²SCAN, with Bader's analysis of the density", "program": "our DFT code", "known_error": "In our tests on over 100 crystals, our DFT code's and VASP's mean charges of an element differed by 0.01 e in the median, and by about 0.3 e at most, in perchlorates, where our DFT code's match a calculation with all the electrons."}, "notes": ["Sites are numbered by element in the order of the structure's list, and are given only where an element's atoms differ by 0.05 e or more.", "A Bader charge is not an oxidation state: in a salt it's usually smaller, and in an alloy it also counts how the atoms share the space.", "Our own script averages the atoms' charges, and gives any maximum of the density on a bond between two like atoms of a non-metal or metalloid to those atoms.", "Electrons between the atoms, as in an electride, count as an atom's unless the density has a maximum there.", "The values leave out spin–orbit coupling."], "values": {"mean_charges_e": {"Ca": 1.36, "Rh": -1.12, "Sn": 0.13}, "charges_of_unlike_sites_e": {"Rh1": -1.15, "Rh2": -1.06, "Rh3": -1.15, "Sn1": 0.09, "Sn2": 0.21, "Sn3": 0.04, "Sn4": 0.29, "Sn5": 0.0}, "mean_basin_volumes_Å3": {"Ca": 13.5, "Rh": 23.1, "Sn": 23.2}}, "structure": {"cell": {"a": 4.468, "b": 26.457, "c": 7.191}, "sites": [["Ca", "4a", 0, 0.0225, 0], ["Ca", "4a", 0, 0.3266, 0.0316], ["Rh", "4a", 0, 0.1059, 0.7474], ["Rh", "4a", 0, 0.2764, 0.5399], ["Rh", "4a", 0, 0.4486, 0.785], ["Sn", "4a", 0, 0.0972, 0.3728], ["Sn", "4a", 0, 0.2052, 0.8267], ["Sn", "4a", 0, 0.2099, 0.2485], ["Sn", "4a", 0, 0.3784, 0.4985], ["Sn", "4a", 0, 0.4517, 0.1682]], "relaxed_in": "r²SCAN", "starting_structure": "a calculated one from the Alexandria database"}, "ground_state": {"method": "r²SCAN", "program": "our DFT code", "energy_above_hull_meV_per_atom": 45, "magnetic_order": "none"}, "run_times": {"this_property": ["Our DFT code, r²SCAN single point with Bader charges (20 atoms, 288 k-points): 50 s on 16 vCPUs (AMD EPYC)."]}}